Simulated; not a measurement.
{"formula": "Ba3In3Ga8", "space_group": "Immm", "property": "Bader charges", "method": {"name": "r²SCAN, with Bader's analysis of the density", "program": "our DFT code", "known_error": "In our tests on over 100 crystals, our DFT code's and VASP's mean charges of an element differed by 0.01 e in the median, and by about 0.3 e at most, in perchlorates, where our DFT code's match a calculation with all the electrons."}, "notes": ["Sites are numbered by element in the order of the structure's list, and are given only where an element's atoms differ by 0.05 e or more.", "A Bader charge is not an oxidation state: in a salt it's usually smaller, and in an alloy it also counts how the atoms share the space.", "Our own script averages the atoms' charges, and gives any maximum of the density on a bond between two like atoms of a non-metal or metalloid to those atoms.", "Electrons between the atoms, as in an electride, count as an atom's unless the density has a maximum there."], "structure": {"cell": {"a": 4.639, "b": 10.348, "c": 14.483}, "sites": [["Ba", "2a", 0, 0, 0], ["Ba", "4i", 0, 0, 0.3123], ["In", "2d", 0.5, 0, 0.5], ["In", "4h", 0, 0.2158, 0.5], ["Ga", "8l", 0, 0.2638, 0.1623], ["Ga", "8l", 0, 0.3702, 0.3353]], "relaxed_in": "r²SCAN", "starting_structure": "a calculated one from the Alexandria database"}, "values": {"mean_charges_e": {"Ba": 1.17, "In": -0.16, "Ga": -0.38}, "charges_of_unlike_sites_e": {"Ba1": 1.22, "Ba2": 1.15, "Ga1": -0.35, "Ga2": -0.41}, "mean_basin_volumes_Å3": {"Ba": 26.4, "In": 27.7, "Ga": 23.1}}, "ground_state": {"method": "r²SCAN", "program": "our DFT code", "energy_above_hull_meV_per_atom": 95, "magnetic_order": "none"}, "run_times": {"this_property": ["Our DFT code, r²SCAN single point with Bader charges (14 atoms, 288 k-points): 14 s on 16 vCPUs (AMD EPYC)."]}}